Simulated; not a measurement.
{"series": "Knocking atoms off bare amorphous HfO₂, then modified (O replaced by 2 Cl: 9 in the cell, or 7.5 per nm²), along the normal", "what_changes": "the kicked atoms", "about": "These values are gathered from the members' own records, and the series may have further members that aren't given here. A pair of members is compared in the methods that have both. The methods disagree on it if two put it in opposite orders, each by more than any stated margin, and it's otherwise too close to tell if one is within that margin. Signs are counted likewise. A percentage is null where the mean size is within the margin. Agreement between methods doesn't show that they're right.", "quantities": [{"quantity": "the least kick that takes it off, in eV", "methods_and_checks": ["Molecular dynamics in r²SCAN in VASP, on few k-points, with each threshold found to within 3%. Where surfaces are compared, each has one site, chosen for its few bonds to the host, and beside a foreign atom if any is. It needn't be the easiest site. A group's atoms all get the same velocity, and the threshold for a recoil of just one of them could be quite different. A sample was searched again in other functionals. Three thresholds in r²SCAN were checked against electron-beam damage. A threshold's largest part is the energy to free an atom, which was checked by 24 elements' cohesive energies, without zero-point or spin–orbit terms. In r²SCAN those are a mean of 0.36 eV (6%) off, and the differences between elements 0.51 eV (25%), of which 94% have the right sign. The three thresholds meet the marks that were set beforehand, and those differences miss theirs, of 20%. Neither check has a surface of this sort, so it's unchecked."], "members": [{"member": "HfCl from atom 70, with 7 bonds to Cl, Hf and O", "note": "A kick of 17.93 eV lifted a chain or cluster that spans the cell. Every cell is kicked alike, so a lone recoil wouldn't do that, and this cell is too small to give its threshold. Its own record lists doubts."}, {"member": "HfCl₃ from atom 93, with 3 bonds to Cl", "note": "HfCl₄ leaves. Its own record lists doubts.", "r²SCAN": 4.38}, {"member": "HfCl₄ from atom 93, with 3 bonds to Cl and Hf", "note": "Its own record lists doubts.", "r²SCAN": 5.61}]}, {"quantity": "the frozen removal energy, in eV", "methods_and_checks": ["In VASP, on few k-points. The energy to take the kicked atoms far away with every atom frozen, theirs and the slab's, as single points on the r²SCAN structure. The slab and the free atoms are each neutral, and each the lowest that a few starting spins led to. The other methods start from r²SCAN's electronic states, and only rVV10 has long-range dispersion. Nothing relaxes, so it's more than a desorption energy. It can't be measured."], "members": [{"member": "HfCl from atom 70, with 7 bonds to Cl, Hf and O", "note": "Its own record lists doubts.", "r²SCAN": 19.76, "r²SCAN+rVV10": 20.27, "PBEsol": 19.51, "RPBE": 16.95, "HSE06": 19.95}, {"member": "HfCl₃ from atom 93, with 3 bonds to Cl", "note": "Its own record lists doubts.", "r²SCAN": 6.43, "r²SCAN+rVV10": 6.8, "PBEsol": 6.31, "RPBE": 5.25, "HSE06": 6.39}, {"member": "HfCl₄ from atom 93, with 3 bonds to Cl and Hf", "note": "Its own record lists doubts.", "r²SCAN": 3.85, "r²SCAN+rVV10": 4.27, "PBEsol": 3.77, "RPBE": 2.6, "HSE06": 3.59}], "agreement": {"margin": 0.1, "all methods": {"on_each_member's_sign": {"agree": 3, "disagree": 0}, "on_each_pair's_order": {"agree": 3, "disagree": 0}}, "r²SCAN+rVV10 against r²SCAN": {"on_each_member's_sign": {"agree": 3, "disagree": 0}, "on_each_pair's_order": {"agree": 3, "disagree": 0}, "mean_difference": 0.433, "mean_absolute_difference_as_percent_of_the_mean_size": 4.3, "mean_absolute_difference_in_changes_between_members_as_percent_of_their_mean_size": 0.9}, "PBEsol against r²SCAN": {"on_each_member's_sign": {"agree": 3, "disagree": 0}, "on_each_pair's_order": {"agree": 3, "disagree": 0}, "mean_difference": -0.15, "mean_absolute_difference_as_percent_of_the_mean_size": 1.5, "mean_absolute_difference_in_changes_between_members_as_percent_of_their_mean_size": 1.1}, "RPBE against r²SCAN": {"on_each_member's_sign": {"agree": 3, "disagree": 0}, "on_each_pair's_order": {"agree": 3, "disagree": 0}, "mean_difference": -1.75, "mean_absolute_difference_as_percent_of_the_mean_size": 17.4, "mean_absolute_difference_in_changes_between_members_as_percent_of_their_mean_size": 10.2}, "HSE06 against r²SCAN": {"on_each_member's_sign": {"agree": 3, "disagree": 0}, "on_each_pair's_order": {"agree": 3, "disagree": 0}, "mean_difference": -0.0367, "mean_absolute_difference_as_percent_of_the_mean_size": 1.6, "mean_absolute_difference_in_changes_between_members_as_percent_of_their_mean_size": 2.8}}}]}